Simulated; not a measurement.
{"property": "core-level binding energies and their shifts (XPS)", "surface": "bare Cu(111)", "species": "GaI3 (gallium triiodide), after a reaction on the surface. It is split into GaI (bonded to the surface's Cu) and 2 × I (bonded to the surface's Cu). Within the adsorbate 2 Ga–I bonds opened.", "structure_from": "r²SCAN+rVV10 in our DFT code relaxed it, after a search with a learned potential. That search was for the whole adsorbate and met this product on the way, so other products may lie lower, and the barrier to it wasn't calculated. In that functional it lies at -3.74 eV from the clean slab and the free adsorbate.", "series": ["Core levels of the products of the adsorption of compounds of Ga on bare Cu(111), changing the ligands", "Core levels of the products of the adsorption of the compounds MI3 on bare Cu(111), changing the central atom M", "Core levels of the products of the adsorption of GaI3 on the metals, nitrides and oxides that meet in selective deposition, changing the surface"], "slab": "The slab was cut from the bulk crystal, with 4 atomic layers. The lowest 2 are held at the bulk's places. Here its cell has 64 Cu, Ga and 3 I in all, on 0.88 nm², which makes 1.14 of the added species per nm².", "definition": "A binding energy is the energy that takes one electron out of that atom's core shell, with the other electrons relaxed and the nuclei held, as in the main line of an X-ray photoelectron spectrum (XPS). It counts from the Fermi level. For a shift from a gas, the clean face's work function is added. A shift is this line less the other, so that a positive one is a higher binding energy. Its initial-state part is the change in the depth of the shell's Kohn–Sham level without a hole, and its final-state part is the rest, which is negative where the hole is better screened. Satellites, multiplets and vibrations are left out.", "method": "Plane-wave PAW DFT in VASP 6.6.1, in r²SCAN, RPBE and PBEsol, all on that one structure, with a cutoff of 450 eV, real-space projectors, Gaussian smearing of 0.15 eV, a shifted 4×4 mesh, and the Coulomb kernel cut off across the vacuum. The PAW files are Cu, Ga_d and I. Each energy is the difference of two self-consistent total energies, with and without the hole (ΔSCF). The hole is spherical and has no spin, and the rest of the core is frozen. The runs have no spin. The electron goes to the Fermi level. Our own classical correction, for a charge and its mirror image with the calculated dipole, takes out the repulsion of the hole's periodic images. Charges are Bader's, from critic2, and count the hole's own. They're only a rough guide to a shift, since a hole makes its atom's basin swell, and the border between two atoms of one element moves easily. So a species' gain of Bader electrons overstates what the hole draws from the slab, most of all where its atom is bonded to the surface. A bond here is a distance within about 0.4 Å of the sum of two covalent radii.", "scale": "The calculation gives only differences, so each functional is made to match one measured line of each element, which no shift depends on: Ga 2p3/2 at 1116.4 eV from the Fermi level in gallium (as given by the X-Ray Data Booklet); I 3d5/2 at 627.56 eV in HI gas (as given by Beach, 1985); Cu 2p3/2 at 932.7 eV from the Fermi level in copper (as given by the X-Ray Data Booklet).", "known_errors": "Our lab check was on faces of metals, clean and with atoms or small molecules. r²SCAN missed 19 measured shifts of the substrate's own top atoms by 0.07 eV on average, or 20% of their mean size (RPBE by 0.06 eV and PBEsol by 0.06 eV), and by 0.1 at most, and had the right sign in 15 of the 15 of 0.2 eV or more. It missed 34 binding energies by 0.20 eV on average, or 0.05% (RPBE by 0.26 eV and PBEsol by 0.27 eV), and by 0.7 at most. In a change of those from one species or surface to another it missed by 0.29 eV, or 23% of the changes' mean size. That met our own marks. It had no case like this one, with such a species on this sort of substrate, so these values' errors may be larger. The scale of Ga is set in a metallic crystal, and carries over to other materials less well. On such scales r²SCAN's binding energies of gases were off from measurements by -0.1 to +0.1 eV for Sn, -1.2 to -0.3 eV for Ti, -1.1 to -0.3 eV for Cr, +0.3 to +0.4 eV for Fe and +0.2 to +0.9 eV for Co (at most 0.3%), and no other element was tested. A distance between such a line and another element's has that error too, and shifts between like compounds should be surer. On the molecules by which we chose the PAW files, r²SCAN's shifts differed on average from those of all-electron PySCF, whose whole core relaxes, by 0.04 eV for Ga (2%; 4 molecules; 0.29 eV in the final-state part alone), 0.05 eV for I (1%; 3 molecules; 0.32 eV in the final-state part alone) and 0.09 eV for Cu (16%; 3 molecules; 0.10 eV in the final-state part alone). In tests on Al, Cu or Ru, a line moved by 0.02 eV on average and 0.07 at most with the holes twice as far apart, at the same coverage (6 holes, in PBEsol); by 0.01 eV on average and 0.02 at most with a finer k-mesh (6 holes, in PBEsol); by 0.04 eV on average and 0.14 at most with a cutoff of 600 eV and exact projectors (6 holes, in r²SCAN). At the top of a tall species the holes' distance moved one by 0.11 eV. No thicker slab of a metal was tested. No shift of a surface species from a free molecule was checked against measurements, and such a one also has the error of the face's vacuum level. The lines are for this coverage, and include the field of the species in the other cells. In three PBEsol tests outside metals, a quarter of the coverage moved a line by 0.14 to 0.37 eV, or 14 to 27% of the species' change to the vacuum level. A line also depends on its structure: bonds 0.02 Å shorter moved one molecule's Hf 4f by 0.22 eV.", "substrate": {"about": "Its own lines are of a hole in a supercell of 64 atoms of the bulk crystal, at the slab's calculated lattice. The scales' crystals have lattices of their own, so even a pure metal's line can differ a little from the one that sets its scale.", "binding_energy_eV": {"Cu 2p3/2": {"r²SCAN": 932.8, "RPBE": 932.81, "PBEsol": 932.81}}, "clean_face's_work_function_eV": {"r²SCAN": 4.85, "RPBE": 4.61, "PBEsol": 4.92}, "work_function_with_the_species_in_r²SCAN_eV": 4.56}, "lines": [{"line": "Ga 2p3/2", "atom": "Ga1", "which_is": "Ga, bonded to 3 Cu of the surface", "atoms_like_it_with_itself": 1, "bond_lengths_ang": {"surface Cu": [2.46, 2.49, 2.76]}, "height_over_the_clean_face's_outermost_heavy_atom_ang": 2.1, "binding_energy_eV": {"r²SCAN": 1116.56, "RPBE": 1116.6, "PBEsol": 1116.6}, "shifts": [{"from": "free GaI3's Ga bonded to 3 I", "eV": {"r²SCAN": -3.75, "RPBE": -3.66, "PBEsol": -3.43}, "initial-state_part_in_r²SCAN_eV": -1.03, "final-state_part_in_r²SCAN_eV": -2.72}], "in_r²SCAN": {"bader_charge_without_and_with_the_hole_e": [0.38, 0.3], "species'_gain_of_bader_electrons_with_the_hole": 1.03, "correction_for_the_hole's_images_already_included_eV": 0.0}}, {"line": "I 3d5/2", "atom": "I2", "which_is": "I, bonded to 3 Cu of the surface", "atoms_like_it_with_itself": 3, "bond_lengths_ang": {"surface Cu": [2.65, 2.67, 2.68]}, "height_over_the_clean_face's_outermost_heavy_atom_ang": 2.3, "binding_energy_eV": {"r²SCAN": 619.37, "RPBE": 619.45, "PBEsol": 619.43}, "shifts": [{"from": "free GaI3's I bonded to Ga", "eV": {"r²SCAN": -2.27, "RPBE": -2.35, "PBEsol": -2.15}, "initial-state_part_in_r²SCAN_eV": 0.32, "final-state_part_in_r²SCAN_eV": -2.59}], "in_r²SCAN": {"bader_charge_without_and_with_the_hole_e": [-0.32, 0.05], "species'_gain_of_bader_electrons_with_the_hole": 0.73, "range_of_the_like_atoms'_initial-state_shifts_from_this_one_eV": [-0.01, 0.2], "correction_for_the_hole's_images_already_included_eV": -0.01}}, {"line": "Cu 2p3/2", "atom": "Cu3", "which_is": "surface Cu bonded to 9 Cu, and to Ga and I of the species", "atoms_like_it_with_itself": 1, "bond_lengths_ang": {"Cu": "2.49 to 2.55", "species Ga": [2.76], "species I": [2.84]}, "height_over_the_clean_face's_outermost_heavy_atom_ang": 0.0, "binding_energy_eV": {"r²SCAN": 932.79, "RPBE": 932.79, "PBEsol": 932.79}, "shifts": [{"from": "the substrate's own line", "eV": {"r²SCAN": -0.01, "RPBE": -0.02, "PBEsol": -0.02}, "initial-state_part_in_r²SCAN_eV": -0.13, "final-state_part_in_r²SCAN_eV": 0.12}], "in_r²SCAN": {"bader_charge_without_and_with_the_hole_e": [0.02, 0.52], "correction_for_the_hole's_images_already_included_eV": 0.0}}, {"line": "Cu 2p3/2", "atom": "Cu4", "which_is": "surface Cu bonded to 9 Cu, and to I of the species", "atoms_like_it_with_itself": 8, "bond_lengths_ang": {"Cu": "2.48 to 2.57", "species I": [2.68]}, "height_over_the_clean_face's_outermost_heavy_atom_ang": 0.0, "binding_energy_eV": {"r²SCAN": 932.7, "RPBE": 932.7, "PBEsol": 932.7}, "shifts": [{"from": "the substrate's own line", "eV": {"r²SCAN": -0.1, "RPBE": -0.11, "PBEsol": -0.11}, "initial-state_part_in_r²SCAN_eV": -0.24, "final-state_part_in_r²SCAN_eV": 0.14}], "in_r²SCAN": {"bader_charge_without_and_with_the_hole_e": [0.06, 0.56], "range_of_the_like_atoms'_initial-state_shifts_from_this_one_eV": [-0.06, 0.06], "correction_for_the_hole's_images_already_included_eV": 0.0}}, {"line": "Cu 2p3/2", "atom": "Cu5", "which_is": "surface Cu bonded to 9 Cu, and to Ga of the species", "atoms_like_it_with_itself": 2, "bond_lengths_ang": {"Cu": "2.46 to 2.54", "species Ga": [2.49]}, "height_over_the_clean_face's_outermost_heavy_atom_ang": 0.0, "binding_energy_eV": {"r²SCAN": 932.94, "RPBE": 932.95, "PBEsol": 932.94}, "shifts": [{"from": "the substrate's own line", "eV": {"r²SCAN": 0.14, "RPBE": 0.14, "PBEsol": 0.13}, "initial-state_part_in_r²SCAN_eV": 0.1, "final-state_part_in_r²SCAN_eV": 0.04}], "in_r²SCAN": {"bader_charge_without_and_with_the_hole_e": [-0.11, 0.38], "correction_for_the_hole's_images_already_included_eV": 0.0}}], "agreement_of_the_functionals": {"shifts_whose_sign_they_agree_on": 4, "shifts_whose_sign_they_disagree_on": 0, "other_shifts_within_0.1_eV_of_zero_in_one_or_more": 1, "their_mean_span": "0.11 eV, or 9% of the shifts' mean size"}, "clean_face's_top_atoms'_binding_energies_in_r²SCAN_eV": ["Cu bonded to 9 Cu, 0.0 Å deep: 932.48", "Cu bonded to 12 Cu, 2.0 Å deep: 932.77"], "structure": {"about": "In Å, with z along the outward normal. The atoms with lines are numbered, and the rest of the species and the slab's nearest atoms follow.", "cell_ang": [[10.07, 0.0, 0.0], [-5.035, 8.721, 0.0], [0.0, 0.0, 19.0]], "atoms": ["Ga1 0.00 0.00 0.00", "I2 -0.34 -8.53 0.19", "Cu3 -1.62 0.93 -2.03", "Cu4 0.91 -3.38 -2.03", "Cu5 0.92 0.95 -2.11", "I -1.60 2.57 0.29", "I -0.41 -4.10 0.20", "Cu 2.19 1.67 -4.09", "Cu -0.37 -1.22 -2.10", "Cu -1.65 -7.76 -2.02", "Cu -0.36 1.68 -4.10", "Cu 2.14 -1.23 -2.08", "Cu 2.15 -2.69 -4.08", "Cu 0.91 -0.51 -4.13", "Cu 2.14 3.14 -2.09", "Cu -2.88 -1.23 -2.08", "Cu -1.62 -0.49 -4.10", "Cu -2.88 1.67 -4.07", "Cu 3.42 -3.40 -2.09", "Cu 0.91 -7.77 -2.04", "Cu -0.35 -2.70 -4.10", "Cu 0.91 -4.87 -4.08", "Cu -2.87 3.14 -2.05", "Cu -0.34 3.14 -2.02", "Cu -0.37 -5.58 -2.04", "Cu -1.66 -3.39 -2.03", "Cu -0.37 -9.99 -2.03", "Cu 3.43 -0.50 -4.09", "Cu 0.89 3.85 -4.09", "Cu -4.14 -0.50 -4.10", "Cu 3.43 -4.87 -4.10"]}, "run_times": ["the ground state of a slab in VASP, in PBEsol and then RPBE and then r²SCAN (68 atoms): 2,585 s on 16 vCPUs (Intel Xeon).", "a core hole of a slab in VASP, in PBEsol and then RPBE and then r²SCAN, 5 runs (68 atoms): 1,725 to 3,011 s each on 16 vCPUs (AMD EPYC, Intel Xeon)."]}